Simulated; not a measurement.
{"formula": "Ca10V6O25", "space_group": "P-3", "property": "orbital make-up of the electronic states", "method": {"name": "r²SCAN, with Löwdin's projections of the states", "program": "our DFT code", "known_error": "In our tests on 61 crystals, our DFT code and VASP agreed within 0.05 eV on a centre and 1 point on a share nine times in ten, but another choice of orbitals often changes a share by 10 to 60% of itself, and typically moves a centre by 0.1 eV, or by 0.3 for an early metal's d and 0.7 for a metal's p."}, "notes": ["Our DFT code projects the states on free atoms' orbitals, made orthogonal by Löwdin's method, and our own script averages over energy, so counts and shares are approximate.", "A shell's centre is the mean energy of the middle 80% of its filled states, over all its element's atoms, and its marks are the means around their 10% and 90% points. Its count includes its share of the bonds, so a formally empty shell has one too.", "What a shell has below the lowest energy that is counted, as in the 2s bands of N, O and F, is left out, so its count can be short.", "Energies are from the valence-band top, and states are counted down to −12 eV. A shell may have gaps between its marks, so its centre is a mean and needn't be a level. Weight in a distant band can pull a mark far out, and the centre too.", "The shares of the highest filled and the lowest empty state are means over any states that are degenerate with them. Those within 0.3 eV can differ, since a flatter band nearby can outweigh that state.", "The rest of the states lies in shells that aren't named, such as most elements' outer s, or in no orbital, as between the atoms. Most metals' empty p shells aren't projected on, so their neighbours' counts and shares take in part of that weight.", "The empty d shell of Ca is projected on for the shares, and not for the counts.", "The d shell of Ca is wide enough to take in part of the neighbours' states, so its weight in the filled states can be too high.", "The remaining notes are on the crystal's structure and ground state.", "In our tests on thirteen oxides of pentavalent V, the gap in r²SCAN was from 13% narrower than the measured one to 30% wider, and more often wider."], "caution": "The crystal's structure or ground state is in some doubt; see the notes after the results.", "structure": {"cell": {"a": 9.799, "c": 6.771}, "sites": [["Ca", "2d", "1/3", "2/3", 0.0164], ["Ca", "2d", "1/3", "2/3", 0.5208], ["Ca", "6g", 0.0122, 0.2411, 0.2288], ["V", "6g", 0.0273, 0.6255, 0.2596], ["O", "1a", 0, 0, 0], ["O", "6g", 0.0681, 0.7638, 0.4368], ["O", "6g", 0.1035, 0.7362, 0.052], ["O", "6g", 0.1297, 0.5256, 0.289], ["O", "6g", 0.1691, 0.4966, 0.7612]], "relaxed_in": "r²SCAN", "starting_structure": "a calculated one from the Materials Project"}, "values": {"filled_shells": {"V 3d": {"electrons_per_atom": 3.0, "centre_eV": -4.15, "lower_mark_eV": -4.8, "upper_mark_eV": -3.2}, "O 2p": {"electrons_per_atom": 5.0, "centre_eV": -2.97, "lower_mark_eV": -4.5, "upper_mark_eV": -1.4}}, "shares_within_0.3_eV_of_the_valence_band_top_percent": {"O 2p": 88, "Ca 3d": 7, "V 3d": 1, "the rest": 4}, "shares_within_0.3_eV_of_the_conduction_band_bottom_percent": {"V 3d": 68, "O 2p": 23, "Ca 3d": 5, "the rest": 4}, "shares_of_the_highest_filled_state_percent": {"O 2p": 89, "Ca 3d": 6, "the rest": 4}, "shares_of_the_lowest_empty_state_percent": {"V 3d": 65, "O 2p": 19, "Ca 3d": 11, "the rest": 6}}, "ground_state": {"method": "r²SCAN", "program": "our DFT code", "energy_above_hull_meV_per_atom": 24, "magnetic_order": "none"}, "notes_on_the_results": {"notes": ["The remaining notes are on the crystal's structure and ground state.", "The crystal lies 24 meV per atom above another structure of this formula, one from the Materials Project in space group P-6."]}, "run_times": {"this_property": ["Our DFT code, r²SCAN single point with density of states, 2 runs (41 atoms, 36 k-points, 392-point k-mesh for the density of states): 70 to 85 s each on 16 vCPUs (AMD EPYC).", "Of these, the runs added for the analysis of the shells (methods run: r²SCAN) used 19 vCPU-minutes.", "Of these, the runs added for the analysis of the band edges (methods run: r²SCAN) used 23 vCPU-minutes.", "A calculation may also rest on runs that weren't added for it."]}}